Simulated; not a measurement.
{"step": "cyclo[C(CH2CH3)(SiCl2)CHCHCHCH]* → (EtCp)* + SiCl2*", "abbreviations": {"EtCp": "ethylcyclopentadienyl, C7H9"}, "face": "IrSi(011)", "about": "Part of a network of reactions for the thermal atomic layer deposition of IrSi on itself. The slab was cut from the crystal at rev-vdW-DF2's lattice (a = 5.556, b = 3.295, c = 6.265 Å), and is 7.4 Å thick, with its lowest 50% of atoms held and Si outermost. In rev-vdW-DF2 it had the lowest surface energy, by only 1 to 3%, of 38 endings of 9 low-index faces that aren't polar, each in its smallest cell, at chemical potentials midway between those of the film's equilibria with its two neighbouring solids. In rev-vdW-DF2's tests of this slab with Cl, CO and an adatom, a finer k-mesh than the energies' moved an energy of adsorption by up to 0.03 eV (1.6%), and more held layers by 0.07 eV (4.1%), where the percentages are of those energies' mean size.", "method": "Plane-wave PAW DFT in our DFT code. rev-vdW-DF2 made the structures and vibrations, from starts that learned potentials proposed, and r²SCAN+rVV10, optB88-vdW and RPBE are single points on those structures. optB88-vdW is close kin to rev-vdW-DF2, so their agreement shows little, and RPBE has no dispersion, so it binds large fragments too weakly. A star marks what is adsorbed. Each fragment is alone in its cell on a clean face, where a film that grows is crowded and rough. Energies are electronic, with no zero-point energy unless they say so. The slab is Ir48Si48, with its lowest 48 atoms held, in a cell of 1.57 nm² by 27.5 Å, with a dipole correction. Its k-mesh is 2×2 shifted for structures and 2×2 shifted for energies, which are extrapolated from a Gaussian smearing of 0.2 eV. Each energy had a search for lower electronic states. rev-vdW-DF2's also tested for a magnet, and the other methods have spin only where it found one. Wavenumbers are with the slab held still, so by the reduced mass the stretch of a bond to one of its atoms is too low, by up to about half where that atom is much the lighter. Reactants and products are each at their lowest found, and apart, from runs that aren't among those timed here. Atoms count as bonded within 1.22 times the sum of their covalent radii plus 0.1 Å, and hollows of different stacking aren't told apart.", "search": "The learned potential PET-MAD began 18 scans and 40 guesses with the bonds half made, and refined the lowest, which it also tried at 24 other places. Another learned potential climbed from 32 copies of the lowest tops. DFT tried 4 of the lowest paths, and a lower one may exist. Moves between sites and conformers are taken to be faster than the step. One calculator jumped between all these structures, which is the likely cause of any warning on its trajectory's energy.", "known_errors": ["Against 15 barriers of small molecules on Ru, Rh, Ir and NiAl, derived from measurements (three are those of functionals that match molecular beams, one of them RPBE), the mean absolute error was 0.41 eV (46% of the mean size) in rev-vdW-DF2, 0.50 (55%) in r²SCAN+rVV10, 0.35 (39%) in optB88-vdW and 0.16 (18%) in RPBE. On average rev-vdW-DF2 put the 7 from the gas 0.56 eV (77%) too low, the 5 splittings on the surface 0.29 eV (31%) too low and the 3 recombinations 0.28 eV (22%) too high. In rev-vdW-DF2, 29 differences between them of over 0.2 eV (0.87 on average) were 58% off, and 86% had the right sign. So rev-vdW-DF2 missed our pass mark (0.2 eV and 25%, with differences under 50% off and 85% right in sign). RPBE met it. Trends between faces are barely tested. No measured case had a halogen, a precursor or a large ligand, or was on Mo or a silicide.", "A random 162 steps were searched again on PET-MAD alone, about three times as hard and from another seed. In rev-vdW-DF2 its top was over 0.1 eV lower (about 14% of a typical barrier) in 24, and that much higher in 11. Only 10 of the lower ones were converged saddles that lead to the products, and those were at most 0.5 eV lower.", "As a test of the program alone, VASP made r²SCAN+rVV10 single points on the same structures for 1099 steps of smaller fragments without spin. Its barriers differed from our DFT code's by a mean 0.004 eV (0.6% of their mean size), and by at most 0.03."], "outcome": "The top is a saddle that was converged on DFT's forces, with a negative curvature along its mode. DFT relaxations from its two sides gave the structures before and after it. Those could stop at 0.05 eV/Å, so either may be a shelf and no true minimum.", "top_above_the_reactants_eV": {"rev-vdW-DF2": 1.02, "r²SCAN+rVV10": 1.1, "optB88-vdW": 1.04, "RPBE": 0.84, "range": "0.26 eV, 26% of their mean size (0.08 eV without RPBE)"}, "reaction_energy_eV": {"rev-vdW-DF2": 0.16, "r²SCAN+rVV10": 0.15, "optB88-vdW": 0.1, "RPBE": -0.31, "range": "0.47 eV, 261% of their mean size (0.06 eV without RPBE)", "signs": "differ, but only by RPBE's"}, "rates": {"about": "By transition-state theory, at kT/h over the highest in free energy of the top and the two sides, with no tunnelling, diffusion or count of equivalent paths. Where two fragments meet, a constant is per site, and is to be multiplied by both coverages. The adsorbate's atoms vibrate harmonically on a rigid slab, with imaginary modes and those under 50 cm⁻¹ raised to that, which understates the entropy of what is loosely bound.", "°C": [200, 300, 400], "forward": {"rev-vdW-DF2_zero_point_change_to_the_top_eV": -0.03, "rev-vdW-DF2_prefactor_over_the_top_at_300_°C_per_s": "1.6e+13", "log10_rate_constant_per_s": {"rev-vdW-DF2": [2.7, 4.5, 5.9], "r²SCAN+rVV10": [1.7, 3.8, 5.2], "optB88-vdW": [2.4, 4.4, 5.7], "RPBE": [4.5, 6.1, 7.2], "range": [2.8, 2.3, 2.0], "range_without_RPBE": [1.0, 0.7, 0.7]}}, "backward": {"rev-vdW-DF2_zero_point_change_to_the_top_eV": 0.01, "rev-vdW-DF2_prefactor_over_the_top_at_300_°C_per_s": "8.2e+11", "log10_rate_constant_per_s": {"rev-vdW-DF2": [2.8, 4.4, 5.5], "r²SCAN+rVV10": [1.7, 3.5, 4.8], "optB88-vdW": [1.9, 3.7, 4.9], "RPBE": [-0.5, 1.7, 3.2], "range": [3.3, 2.7, 2.3], "range_without_RPBE": [1.1, 0.9, 0.7]}}}, "in_rev-vdW-DF2": {"apart": {"cyclo[C(CH2CH3)(SiCl2)CHCHCHCH]*": "Si to 1 Ir; C to 1 Si (×2); C to 1 Ir (×2)", "(EtCp)*": "C to 1 Si (×2); C to 1 Ir", "SiCl2*": "Si to 2 Ir"}, "along_the_path": {"before": {"eV_against_the_top_on_the_structures_mesh": -1.01, "parting_C8–Si9_Å": 1.9, "bonded": "Si to 1 Ir; C to 1 Si (×2); C to 1 Ir (×2)"}, "top": {"eV_against_the_top_on_the_structures_mesh": 0.0, "parting_C8–Si9_Å": 2.34, "bonded": "Si to 2 Ir; C to 1 Si (×2); C to 1 Ir"}, "after": {"eV_against_the_top_on_the_structures_mesh": -0.51, "parting_C8–Si9_Å": 3.44, "bonded": "Si to 2 Ir; C to 1 Si (×2); C to 1 Ir"}}, "at_the_top": {"bonds_to_the_slab_Å": {"Si9–Ir(s)": [2.3, 2.9], "C12–Si(s)": [1.93], "C14–Ir(s)": [2.17], "C16–Si(s)": [2.1]}, "own_bonds_Å": {"C1–C5": 1.54, "C5–C8": 1.52, "C8–Si9": 2.34, "Si9–Cl10": 2.12, "Si9–Cl11": 2.13, "C8–C12": 1.53, "C12–C14": 1.54, "C14–C16": 1.52, "C8–C18": 1.41, "C16–C18": 1.42}, "bader_charge_e": -0.58, "bader_charges_e": {"C1": 0.03, "C5": 0.07, "C8": -0.2, "Si9": 1.86, "Cl10": -0.72, "Cl11": -0.72, "C12": -0.59, "C14": -0.1, "C16": -0.38, "C18": -0.04}, "work_function_eV": {"clean": 4.95, "with_it": 4.33}, "d_band_centre_of_the_bonded_atoms_when_clean_eV": -2.12, "largest_move_of_a_slab_atom_Å": 0.27, "wavenumbers_cm-1": "205i 40 63 72 105 119 127 154 166 170 189 197 230 254 316 367 398 440 463 487 586 594 649 744 778 824 848 876 916 922 939 965 1010 1031 1035 1051 1134 1187 1210 1224 1274 1304 1332 1361 1425 1442 1446 1453 2946 2952 2960 2976 2989 3016 3017 3027 3102", "structure_Å": "C1 0.00 0.00 5.06; H2 -0.61 0.82 4.66; H3 -0.68 -0.76 5.47; H4 0.59 0.40 5.90; C5 0.92 -0.60 3.99; H6 1.52 -1.41 4.44; H7 1.64 0.16 3.65; C8 0.13 -1.13 2.82; Si9 1.61 -2.36 1.48; Cl10 1.67 -4.22 2.49; Cl11 3.37 -1.46 2.26; C12 -0.59 -0.16 1.89; H13 -0.81 0.79 2.40; C14 -1.85 -0.90 1.41; H15 -2.79 -0.40 1.64; C16 -1.72 -2.31 1.97; H17 -2.64 -2.88 2.20; C18 -0.68 -2.28 2.94; H19 -0.48 -3.08 3.65; Ir(s) 0.80 -2.06 -0.66; Ir(s) 2.84 -3.99 -0.57; Si(s) 0.15 0.16 0.14; Ir(s) -1.93 -1.11 -0.75; Si(s) -1.20 -3.26 0.17"}}, "run_times": ["a search for a fragment's poses with the learned potential PET-MAD (115 atoms): 959 s on 16 vCPUs (Intel Xeon).", "a search for a step's saddles with the learned potential PET-MAD (115 atoms): 1,537 s on 16 vCPUs (AMD EPYC).", "rev-vdW-DF2 search for a saddle and its ends in our DFT code, with the learned potential PET-MAD choosing the steps, 2 runs (115 atoms): 665 to 1,290 s each on 16 vCPUs (AMD EPYC).", "rev-vdW-DF2 relaxation of a slab in our DFT code (96 atoms): 55 s on 16 vCPUs (AMD EPYC).", "rev-vdW-DF2 single point on a slab in our DFT code, with a search for lower electronic states, 3 runs (96 to 115 atoms): 26 to 793 s each on 16 vCPUs (AMD EPYC, Intel Xeon).", "r²SCAN+rVV10 single point on a slab in our DFT code, with a search for lower electronic states, 2 runs (96 to 115 atoms): 161 to 184 s each on 16 vCPUs (AMD EPYC).", "optB88-vdW single point on a slab in our DFT code, with a search for lower electronic states, 2 runs (96 to 115 atoms): 31 to 73 s each on 16 vCPUs (AMD EPYC, Intel Xeon).", "RPBE single point on a slab in our DFT code, with a search for lower electronic states, 2 runs (96 to 115 atoms): 26 to 37 s each on 16 vCPUs (AMD EPYC).", "searches for saddles and their ends with a learned potential, and not DFT (115 atoms): 42 s on one shared H100.", "rev-vdW-DF2 force constants of an adsorbate by finite differences in our DFT code, 4 runs (115 atoms): 773 to 1,035 s each on 16 vCPUs (AMD EPYC, Intel Xeon)."]}